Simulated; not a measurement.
{"material": "amorphous SiO₂/largely crystalline HfO₂ with an oxide layer of 50% Ca and 50% Mg, at 10.9×10¹⁴ cations/cm²", "family": "thinner and thicker dipole layers between amorphous silica and largely crystalline hafnia", "design": {"dopant": "Ca", "codopant": "Mg", "share": 50, "cations": 12}, "added_cations_1e14_per_cm2": {"Ca": 5.44, "Mg": 5.44}, "method": "Learned potentials made this structure. NEP89 quenched the two films, and PET-MAD relaxed them, and then, with every mass set to 25 u, melted the middle of the stack at 5000 K, held it at 3200 K for 4.5 ps, cooled it to 1400 K in 9 ps and then to 100 K, and relaxed it. r²SCAN at 500 eV (PAW, Γ point, dipole correction) then relaxed it for up to 12 steps, towards 0.12 eV/Å. Atoms tagged 0 stayed where the potentials put them, and those tagged 2 moved as one body. The undoped stacks' and crystalline oxides' values were calculated beforehand in the DFT code, with the same PAW files. A threshold shift is the vacuum step of a blank, which is the same stack with a layer of HfO₂, less this stack's. The blank's layer has as many cations as this one. What HSE06 adds to the blank is taken from a blank with eight. No cell was tested for whether bonds still join the silica to the hafnia.", "check_against_measurements": "At this dose the method failed its check. With La, Al and Y, mean shifts from the blank were 0.37 V off, where predicting no shift gives 0.29, though the three came out in the measured order. From the stack with no layer, which wasn't the check's zero, they were 0.20 V off. The measured values were interpolated or scaled from other doses, and the other elements and quantities are unchecked at this one. No measured shift was compared for Ca. Measured with Mg alone, in other stacks: −0.2 V (Ritzenthaler et al., ICICDT 2015) and −0.5 V (Sato et al., VLSI Symposium 2008), both at unknown doses.", "limits": "There is no silicon channel, gate metal or fixed charge, and the layer was put at the interface by hand. The potentials have no explicit long-range electrostatics. PET-MAD's energies favour large dipoles more than r²SCAN's do, so it probably exaggerates differences between layers. The slab's free faces can set its gap. The melt's height is fixed by an assumed volume for each oxide, which the added thickness mostly repeats.", "note": "This is one small glass. Its step scatters from glass to glass by 0.6 to 1.2 V, depending on the layer, so only the mean of many is a prediction. A state's shares are as the DFT code divides it among the atoms, and another division would give other shares.", "zero_of_the_shifts": "The blank only adds HfO₂ to HfO₂, which should shift nothing, yet its vacuum step lies 0.41 ± 0.05 V from that of the stack with no layer, for an unknown cause. So the zero of these shifts is unsure by about that much, and those from the blank were mostly more negative than the measured ones.", "threshold_shift_of_all_cells_V": {"mean": -1.0, "standard_error": 0.08, "cells": 127, "mean_from_the_stack_with_no_layer": -0.579}, "r2SCAN": {"vacuum_step_hafnia_less_silica_eV": -0.632, "slab_gap_eV": 4.386, "highest_filled_state_shares": {"O": 0.94, "Si": 0.01, "Hf": 0.03, "Ca": 0.01, "Mg": 0.01}, "lowest_empty_state_shares": {"O": 0.63, "Si": 0.14, "Hf": 0.06, "Ca": 0.09, "Mg": 0.08}, "threshold_shift_V": -1.123, "largest_force_left_eV_per_angstrom": 0.107, "dopants": {"Ca": {"effective_coordination_number": 5.23, "oxygen_bond_angstrom": 2.364, "share_of_its_oxygens_on_Si": 0.71, "share_of_its_oxygens_on_Hf": 0.43}, "Mg": {"effective_coordination_number": 4.18, "oxygen_bond_angstrom": 2.031, "share_of_its_oxygens_on_Si": 0.65, "share_of_its_oxygens_on_Hf": 0.39}}, "Si_O_Si_bridges": 38, "oxygens_on_one_Si": 20, "O_O_bonds": 0}, "structure_from_the_learned_potentials": {"cell_angstrom": [10.5, 10.5, 29.0], "elements": "O Si O Si O O O O O O Si O Si O O O O Si O Si O O O Si O O Si O O O O Si Si Si O O Si O Si O O O O O O O Si Si Si O Si O Si Si O Si O O O O Si O Si Si O O O O O O Si O O Hf O O Hf Hf Hf Hf O Hf O O Hf O Hf Hf Hf Hf O Hf O O O Hf O O Hf Hf O O O O O O O O O O O Hf Hf O O O O O Hf O Hf Hf O Hf Hf O O O Hf O O O O O O O Hf O O O O O O O Ca Mg O Ca O O Ca O O O Mg O O Ca Mg O Ca O Mg Mg Ca O Mg O", "tags": "011100111010010010100100011001100000111000110001110100000111101111111011211212222112122221111221122112222122121211212221211211122221121111121211111111111111111111111111", "positions_angstrom": [[3.092, 1.121, 7.507], [2.218, 10.062, 11.056], [5.193, 6.002, 9.897], [8.166, 8.506, 10.505], [2.183, 6.984, 5.715], [3.866, 6.94, 7.756], [1.847, 2.447, 9.284], [9.474, 8.348, 9.524], [9.921, 1.532, 16.132], [9.058, 6.115, 8.425], [0.738, 1.244, 15.211], [5.565, 9.463, 7.348], [1.804, 0.98, 8.472], [0.354, 6.571, 10.622], [3.583, 2.873, 5.693], [0.832, 9.074, 6.354], [6.725, 2.073, 10.04], [8.568, 6.41, 6.914], [2.005, 10.201, 9.434], [7.041, 9.083, 7.91], [3.903, 4.361, 7.99], [1.083, 8.942, 11.606], [1.005, 6.893, 8.027], [4.42, 4.039, 6.475], [9.868, 6.897, 6.025], [7.55, 7.064, 10.955], [6.357, 1.304, 14.416], [9.535, 0.22, 5.346], [8.294, 2.97, 7.975], [0.636, 3.982, 11.042], [3.687, 9.426, 11.421], [8.001, 0.454, 5.879], [0.483, 0.132, 6.081], [3.167, 1.306, 5.902], [6.786, 10.088, 5.141], [8.024, 4.979, 6.292], [3.846, 8.081, 12.358], [9.252, 2.107, 10.67], [7.423, 6.204, 15.907], [7.524, 7.674, 7.156], [7.779, 2.079, 5.7], [0.487, 0.898, 7.527], [6.982, 9.143, 9.523], [6.903, 6.461, 14.383], [7.997, 10.326, 7.408], [5.934, 3.531, 6.682], [3.774, 6.914, 6.112], [8.082, 2.806, 9.589], [2.105, 3.729, 10.294], [7.034, 10.351, 14.832], [7.532, 3.424, 6.624], [5.342, 7.494, 12.151], [3.947, 5.738, 8.863], [5.308, 9.598, 5.751], [4.627, 8.132, 5.4], [0.841, 7.464, 6.503], [4.285, 0.281, 5.334], [9.239, 3.998, 12.807], [8.358, 9.655, 11.615], [1.836, 0.887, 11.781], [9.555, 3.695, 11.296], [4.343, 5.45, 5.648], [10.271, 6.948, 9.154], [6.11, 6.317, 11.273], [6.297, 4.946, 12.088], [0.812, 6.942, 13.337], [3.074, 3.512, 11.559], [2.591, 5.206, 9.687], [4.886, 1.439, 15.253], [1.712, 0.873, 5.269], [1.192, 7.3, 11.824], [6.061, 5.616, 16.716], [3.718, 3.062, 21.853], [6.592, 8.473, 18.013], [0.16, 3.14, 18.208], [8.918, 8.308, 23.807], [1.386, 8.303, 18.304], [10.215, 3.057, 23.435], [2.304, 8.31, 22.334], [4.967, 3.058, 23.437], [6.439, 10.058, 22.045], [3.766, 2.789, 16.335], [5.102, 8.097, 19.435], [8.968, 6.557, 21.849], [9.172, 10.017, 19.707], [8.918, 1.31, 23.807], [10.215, 6.557, 23.435], [10.216, 10.057, 23.436], [7.552, 1.308, 22.332], [1.221, 4.829, 18.655], [2.586, 8.247, 20.11], [3.974, 3.017, 19.723], [3.231, 4.317, 15.328], [8.967, 10.056, 21.85], [3.669, 8.31, 23.81], [6.641, 4.634, 18.423], [10.282, 4.845, 20.044], [3.669, 4.814, 23.811], [2.303, 4.811, 22.336], [3.883, 6.559, 19.796], [5.075, 4.877, 19.681], [0.859, 4.808, 23.857], [3.669, 1.311, 23.81], [8.919, 4.809, 23.808], [1.19, 6.56, 22.046], [7.578, 6.514, 18.491], [8.969, 3.058, 21.849], [6.112, 8.307, 23.855], [10.355, 1.248, 19.862], [6.44, 3.057, 22.046], [2.818, 6.302, 18.136], [4.966, 10.057, 23.436], [1.27, 1.292, 18.429], [10.342, 8.325, 19.852], [6.111, 1.307, 23.858], [7.819, 8.4, 20.184], [1.19, 3.058, 22.048], [1.19, 10.06, 22.047], [7.553, 4.808, 22.332], [7.929, 10.044, 18.072], [2.302, 1.309, 22.336], [9.171, 6.642, 19.735], [2.652, 3.093, 18.121], [7.552, 8.308, 22.332], [4.098, 10.092, 19.695], [2.534, 4.764, 20.228], [5.39, 10.243, 18.124], [3.718, 10.059, 21.852], [4.966, 6.557, 23.435], [6.439, 6.557, 22.045], [3.718, 6.561, 21.851], [7.778, 4.623, 20.183], [2.098, 1.382, 16.211], [0.861, 8.308, 23.859], [7.87, 1.308, 20.203], [2.52, 1.398, 20.119], [9.174, 2.998, 19.738], [5.189, 3.026, 17.854], [7.86, 2.986, 18.085], [0.861, 1.307, 23.859], [0.196, 6.527, 18.164], [6.111, 4.807, 23.857], [5.336, 8.26, 16.386], [2.699, 10.134, 18.272], [10.322, 0.583, 12.436], [7.003, 0.528, 11.252], [6.104, 1.321, 12.789], [5.204, 3.054, 11.567], [3.513, 8.36, 13.924], [8.466, 4.974, 15.854], [3.845, 9.905, 16.249], [0.519, 10.186, 14.652], [0.793, 2.24, 13.978], [2.051, 8.224, 16.38], [6.579, 1.285, 18.644], [5.065, 1.388, 20.012], [2.804, 6.996, 11.702], [9.092, 9.895, 16.141], [6.524, 8.411, 14.772], [0.176, 9.994, 17.992], [3.883, 6.526, 16.006], [7.888, 7.784, 16.295], [7.586, 4.609, 13.687], [1.522, 8.426, 14.508], [1.595, 4.164, 13.336], [7.24, 2.634, 14.787], [8.636, 3.038, 16.184], [8.444, 4.278, 10.233]]}, "structure_after_r2SCAN": {"cell_angstrom": [10.5, 10.5, 29.0], "elements": "O Si O Si O O O O O O Si O Si O O O O Si O Si O O O Si O O Si O O O O Si Si Si O O Si O Si O O O O O O O Si Si Si O Si O Si Si O Si O O O O Si O Si Si O O O O O O Si O O Hf O O Hf Hf Hf Hf O Hf O O Hf O Hf Hf Hf Hf O Hf O O O Hf O O Hf Hf O O O O O O O O O O O Hf Hf O O O O O Hf O Hf Hf O Hf Hf O O O Hf O O O O O O O Hf O O O O O O O Ca Mg O Ca O O Ca O O O Mg O O Ca Mg O Ca O Mg Mg Ca O Mg O", "tags": "011100111010010010100100011001100000111000110001110100000111101111111011211212222112122221111221122112222122121211212221211211122221121111121211111111111111111111111111", "positions_angstrom": [[3.092, 1.121, 7.507], [2.227, 9.97, 10.968], [5.207, 6.024, 9.849], [8.159, 8.438, 10.495], [2.183, 6.984, 5.715], [3.866, 6.94, 7.756], [1.842, 2.434, 9.258], [9.467, 8.339, 9.511], [9.76, 1.28, 15.879], [9.058, 6.115, 8.425], [0.548, 1.043, 14.913], [5.565, 9.463, 7.348], [1.804, 0.98, 8.472], [0.324, 6.486, 10.553], [3.583, 2.873, 5.693], [0.832, 9.074, 6.354], [6.689, 1.978, 9.946], [8.568, 6.41, 6.914], [1.982, 10.149, 9.357], [7.041, 9.083, 7.91], [3.903, 4.361, 7.99], [1.123, 8.814, 11.514], [1.005, 6.893, 8.027], [4.42, 4.039, 6.475], [9.868, 6.897, 6.025], [7.549, 6.995, 10.92], [6.185, 1.084, 14.133], [9.535, 0.22, 5.346], [8.294, 2.97, 7.975], [0.584, 3.975, 10.914], [3.716, 9.336, 11.239], [8.001, 0.454, 5.879], [0.483, 0.132, 6.081], [3.167, 1.306, 5.902], [6.786, 10.088, 5.141], [8.024, 4.979, 6.292], [3.836, 8.028, 12.219], [9.249, 2.088, 10.577], [7.264, 6.014, 15.669], [7.524, 7.674, 7.156], [7.779, 2.079, 5.7], [0.487, 0.898, 7.527], [6.961, 9.112, 9.525], [6.858, 6.286, 14.111], [7.997, 10.326, 7.408], [5.934, 3.531, 6.682], [3.774, 6.914, 6.112], [8.037, 2.749, 9.564], [2.078, 3.725, 10.253], [6.844, 10.131, 14.542], [7.532, 3.424, 6.624], [5.354, 7.452, 12.122], [3.947, 5.738, 8.863], [5.308, 9.598, 5.751], [4.627, 8.132, 5.4], [0.841, 7.464, 6.503], [4.285, 0.281, 5.334], [9.251, 3.997, 12.727], [8.305, 9.601, 11.585], [1.84, 0.778, 11.709], [9.523, 3.672, 11.215], [4.343, 5.45, 5.648], [10.265, 6.944, 9.124], [6.108, 6.248, 11.243], [6.23, 4.827, 11.96], [0.823, 6.732, 13.184], [3.002, 3.481, 11.533], [2.578, 5.195, 9.651], [4.728, 1.248, 14.955], [1.712, 0.873, 5.269], [1.23, 7.171, 11.707], [5.843, 5.369, 16.338], [3.465, 2.796, 21.453], [6.397, 8.259, 17.7], [-0.08, 2.904, 17.826], [8.666, 8.042, 23.407], [1.154, 8.052, 17.96], [9.963, 2.791, 23.036], [2.051, 8.044, 21.935], [4.715, 2.792, 23.037], [6.186, 9.792, 21.645], [3.55, 2.569, 15.994], [4.855, 7.844, 19.066], [8.715, 6.291, 21.45], [8.947, 9.773, 19.323], [8.666, 1.044, 23.407], [9.962, 6.291, 23.035], [9.964, 9.791, 23.036], [7.3, 1.042, 21.932], [0.994, 4.577, 18.277], [2.34, 7.973, 19.725], [3.736, 2.764, 19.35], [3.006, 4.124, 15.034], [8.715, 9.79, 21.45], [3.417, 8.045, 23.411], [6.4, 4.364, 18.039], [10.056, 4.592, 19.665], [3.416, 4.548, 23.411], [2.05, 4.545, 21.936], [3.657, 6.294, 19.414], [4.843, 4.622, 19.3], [0.607, 4.542, 23.458], [3.416, 1.045, 23.41], [8.666, 4.543, 23.408], [0.938, 6.294, 21.646], [7.372, 6.226, 18.076], [8.716, 2.792, 21.449], [5.859, 8.041, 23.455], [10.12, 1.0, 19.471], [6.188, 2.791, 21.647], [2.594, 6.018, 17.758], [4.714, 9.791, 23.036], [1.035, 1.033, 18.047], [10.097, 8.063, 19.492], [5.858, 1.041, 23.458], [7.56, 8.148, 19.745], [0.937, 2.792, 21.648], [0.937, 9.794, 21.647], [7.301, 4.542, 21.932], [7.712, 9.848, 17.699], [2.05, 1.043, 21.936], [8.951, 6.37, 19.339], [2.417, 2.841, 17.745], [7.3, 8.042, 21.932], [3.862, 9.841, 19.319], [2.298, 4.504, 19.841], [5.173, 9.993, 17.768], [3.465, 9.793, 21.452], [4.714, 6.291, 23.036], [6.186, 6.291, 21.645], [3.466, 6.295, 21.451], [7.544, 4.372, 19.784], [1.928, 1.137, 15.852], [0.608, 8.042, 23.459], [7.634, 1.051, 19.819], [2.277, 1.15, 19.733], [8.94, 2.745, 19.354], [4.96, 2.788, 17.481], [7.624, 2.718, 17.718], [0.608, 1.041, 23.46], [-0.034, 6.276, 17.787], [5.858, 4.541, 23.458], [5.151, 8.001, 16.058], [2.472, 9.893, 17.906], [10.233, 0.479, 12.175], [6.812, 0.311, 11.029], [5.877, 1.08, 12.524], [5.114, 2.94, 11.474], [3.417, 8.344, 13.743], [8.284, 4.75, 15.607], [3.693, 9.672, 15.897], [0.328, 10.008, 14.32], [0.539, 2.092, 13.724], [1.881, 7.991, 16.072], [6.356, 1.035, 18.263], [4.825, 1.142, 19.63], [2.842, 6.904, 11.567], [8.878, 9.667, 15.785], [6.334, 8.185, 14.454], [-0.05, 9.723, 17.629], [3.668, 6.32, 15.708], [7.708, 7.6, 16.031], [7.527, 4.441, 13.545], [1.376, 8.315, 14.261], [1.406, 4.066, 13.255], [7.117, 2.4, 14.449], [8.483, 2.793, 15.89], [8.351, 4.232, 10.209]]}, "run_times": ["melt and quench of 2 cells with the learned potential PET-MAD, 64 runs (168 atoms): 3,122 to 6,261 s each on 4 vCPUs (AMD EPYC, Intel Xeon).", "r²SCAN relaxation, 127 runs (168 atoms): 114 to 1,164 s each on 16 vCPUs (AMD EPYC, Intel Xeon).", "HSE06 single point, 4 runs (168 atoms): 612 to 856 s each on 16 vCPUs (AMD EPYC, Intel Xeon)."]}